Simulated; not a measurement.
{"material": "amorphous Al₇₀Hf₂₂Si₈ oxynitride with 34% N", "nominal_atomic_percent": {"Al": 29.04, "Hf": 9.13, "N": 19.89, "O": 38.62, "Si": 3.32}, "how_its_cells_were_made": "The learned potential PET-MAD-S 1.6 cooled 6 melts of about 100 atoms (starting temperature 3900 to 4400 K) at 85 to 98 K/ps, with its pressure corrected to DFT's, to 45% of their starting temperature, and then to 300 K in a few ps. VASP, in r²SCAN+rVV10 without spin, then relaxed each glass's atoms and volume at 0 K. Springs kept the hot anions from pairing. So fast a quench leaves more disorder than a real glass has, and the composition may really crystallise or unmix.", "cells": 6, "density": {"method": "The volume that VASP's r²SCAN+rVV10 gave after the learned potential's quench.", "known_error": "It was 4% from the measured density (root mean square) in 45 oxide glasses and dense films.", "g_per_cm3": 5.0}, "thermal_conductivity": {"method": "Calculated by the harmonic theory of Allen and Feldman, in r²SCAN+rVV10 without spin, by our plane-wave PAW DFT code. That relaxed each cell's atoms again at its volume, to 0.003 eV/Å, and found its force constants by perturbation theory, at 500 eV and Γ. They were interpolated to 4×4×4 wavevectors, with the long-ranged forces of the Born charges. A mode's diffusivity sums its couplings to the others by the heat flux, and we gave that sum's delta function a Gaussian's standard deviation of 1.5 meV, which is four spacings of the lower half of the modes. The modes have Bose–Einstein statistics, and the structure is frozen at every temperature. Anharmonicity, the long free paths of sound waves, any electrons' heat and a film's interfaces are left out.", "known_error": "It usually reads low, and it failed its check on films. For about 55 bulk oxide glasses at room temperature, it gave a median 0.8 of the measured value, and 0.65 to 1.1 for eight in ten. About a quarter of those were measured as diffusivities, which we multiplied by our own heat capacities. For 19 oxide and nitride films the median was 0.8 too, but that range was 0.5 to 1.6, and it predicted the changes between one laboratory's films no better than assuming none. In–Zn and In–Ga–Zn oxides read 0.45 to 0.75, and no oxide of Hf or Zr could be checked. Other temperatures are nearly unchecked, and the cold values can be much lower still, as Si₃N₄'s was at 100 K.", "numerical_tests": "In tests on three to fourteen oxide cells each, other k-points, a higher cutoff or HSE06 moved the value at 300 K by under 2%. Twice the atoms moved Al₂O₃'s by 2%, and SiO₂'s by −1 ± 8%. VASP's force constants, with our own sum, agreed within 3% in two cells.", "cautions": ["Some of these results are doubtful; see the notes after them."], "at_300_k_w_per_m_k": 1.03, "its_standard_error_over_the_cells": 0.02, "by_cell_at_300_k_w_per_m_k": {"1": 1.1, "2": 1.07, "3": 1.03, "4": 1.0, "5": 0.997, "6": 1.01}, "thermal_diffusivity_at_300_k_mm2_per_s": 0.43, "by_temperature_w_per_m_k": {"100 K": 0.386, "150 K": 0.613, "200 K": 0.794, "250 K": 0.932, "300 K": 1.03, "400 K": 1.17, "500 K": 1.25, "600 K": 1.29}, "notes_on_the_results": {"cautions": ["In cell 4, some interpolated modes away from Γ are imaginary, and are left out."]}}, "minimum_thermal_conductivity": {"method": "Cahill and Pohl's formula, for comparison, with the speeds of sound from Voigt's averages of VASP's r²SCAN+rVV10 elastic constants. For those a learned potential proposed how the ions follow a strain.", "known_error": "For about 75 oxides and nitrides, the value at 300 K was a median 1.0 times the measured one, and 0.7 to 1.6 for eight in ten. Such cells' Young's moduli average about a fifth under the measured ones, so the speeds are probably a tenth low.", "longitudinal_and_transverse_speeds_km_per_s": [6.7, 3.64], "at_300_k_w_per_m_k": 1.3, "at_high_temperature_w_per_m_k": 1.5}, "thermodynamics": {"method": "Our harmonic sums over the same r²SCAN+rVV10 modes of our DFT code, at constant volume.", "known_error": "They weren't checked against measurements. They leave out anharmonicity, expansion, the glass transition and the configurational entropy.", "heat_capacity_j_per_g_k": {"100 K": 0.152, "150 K": 0.255, "200 K": 0.346, "250 K": 0.422, "300 K": 0.481, "400 K": 0.563, "500 K": 0.613, "600 K": 0.644}, "vibrational_entropy_at_300_k_j_per_k_and_mole_of_atoms": 14.5, "zero_point_energy_mev_per_atom": 87.8}, "vibrations": {"method": "Our sums over the same harmonic r²SCAN+rVV10 modes and Allen–Feldman diffusivities of our DFT code, with the cells pooled. A participation ratio is 1 where all atoms share a mode's energy equally.", "known_error": "They weren't checked against measurements. In four cells of various glasses, VASP's wavenumbers agreed within about 5 cm⁻¹ (root mean square). So small a cell describes the lowest band poorly, and overstates a localised mode's participation ratio.", "columns": ["per cent of the modes", "their mean diffusivity in mm²/s", "per cent of the conductivity at 300 K", "their mean participation ratio at Γ", "per cent of the infrared intensity at Γ, by the Born charges of every cell"], "by_wavenumber_per_cm": {"0 to 100": [4.5, 0.706, 11.0, 0.11, 0.6], "100 to 200": [11.6, 0.431, 16.9, 0.27, 2.7], "200 to 300": [13.9, 0.506, 22.1, 0.44, 5.0], "300 to 400": [13.4, 0.485, 18.3, 0.44, 8.4], "400 to 500": [12.7, 0.415, 12.8, 0.41, 12.4], "500 to 600": [11.9, 0.349, 8.5, 0.38, 17.8], "600 to 700": [10.3, 0.276, 4.7, 0.32, 20.9], "700 to 800": [9.7, 0.257, 3.3, 0.26, 17.5], "800 to 900": [7.3, 0.24, 1.8, 0.19, 8.2], "900 to 1000": [3.6, 0.168, 0.5, 0.1, 4.2], "1000 to 1100": [0.9, 0.089, 0.0, 0.03, 1.9], "1100 to 1200": [0.2, 0.036, 0.0, 0.02, 0.6]}}, "dielectric_response": {"method": "Perturbation theory in r²SCAN+rVV10 by our DFT code, on a shifted 2×2×2 mesh, with the ions' part from the harmonic modes at Γ. One soft mode can dominate that part in a cell, so these are medians over every cell.", "known_error": "These weren't themselves checked against measurements. In 356 oxide cells both constants were a median 2% above those of a method in VASP, whose static constant erred by about 25% against measured oxides. That one was 1.6 to 1.8 times too high for five of nine films with much La or Zr, and only 0.4 to 0.6 of the four highest measured constants, those of Nb₂O₅, SrTa₂O₆, LaLuO₃ and a bismuth borate.", "electronic_dielectric_constant": 3.81, "static_dielectric_constant": 12.7, "mean_born_charges_e": {"Al": 2.78, "Hf": 4.54, "N": -2.49, "O": -2.13, "Si": 3.17}}, "run_times": ["r²SCAN+rVV10 relaxation, perturbation theory with a field and Allen–Feldman sums in our DFT code, 6 runs (99 to 101 atoms): 411 to 512 s each on 16 vCPUs (AMD EPYC)."]}